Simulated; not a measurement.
{"formula": "Rb3Tl2I5", "space_group": "C2/m", "property": "point defect", "of": {"defect": "interstitial Tl"}, "method": {"name": "r²SCAN+rVV10 supercell at one k-point, searched from several starting structures in PBEsol, corrected for its size, and set against HSE06's band edges", "program": "VASP 6.6.1, with our DFT code for the band edges and the permittivity, and pydefect 0.10.1 for the correction"}, "notes": ["Charges from +1 to −1 were calculated, in a supercell of 50 atoms whose images lie 12.4 Å apart. There, at one mean-value k-point, away from Γ, VASP relaxed ten defect structures with PBEsol, and then, with r²SCAN+rVV10, the best at each charge that the defect held. A relaxation stops, often at its first step in the second functional, once it is predicted to gain under 4 meV more in the first or 8 meV in the second, and that gain is counted. One that runs out of steps may have up to 50 meV left. The size correction (after Kumagai and Oba) uses a static permittivity of 6.9 to 8.9 by axis.", "Each charge's spin was chosen at a k-point that splits degenerate levels, and in PBEsol unless another came close there, so a higher one may be the true one. Only its likeliest places were calculated, so a lower one may have been missed. Only the nearest neighbours are listed, so longer bonds may be left out. In such a compound of Tl, HSE06's gap may be too wide as well as too narrow, and the levels' depths err with it. The edges' error also passes into the formation energies of charged states, and of those with a shallow or localised carrier.", "The remaining notes are on the crystal's structure and ground state.", "Without spin–orbit coupling, the gap in r²SCAN+rVV10 of a halide of Tl or Pb is typically about 10% too narrow.", "With spin–orbit coupling a gap in r²SCAN+rVV10 is usually too narrow, so it needn't be nearer the real one than the gap without."], "caution": "Some of these results are doubtful; see the notes after them.", "structure": {"cell": {"a": 16.777, "b": 5.072, "c": 12.377, "beta": 119.38}, "sites": [["Rb", "2a", 0, 0, 0], ["Rb", "4i", 0.2038, 0, 0.7958], ["Tl", "4i", 0.4021, 0, 0.5961], ["I", "2c", 0, 0, 0.5], ["I", "4i", 0.1962, 0, 0.3111], ["I", "4i", 0.402, 0, 0.1075]], "relaxed_in": "r²SCAN+rVV10", "starting_structure": "a calculated one from the Alexandria database"}, "values": {"host_band_gap_eV": 3.81, "stable_charges": [1, 0, -1], "transition_levels": [{"charges": "+1/0", "above_valence_band_eV": 2.52, "below_conduction_band_eV": 1.28}, {"charges": "0/-1", "above_valence_band_eV": 3.05, "below_conduction_band_eV": 0.76}], "formation_energy_with_fermi_level_at_valence_band_top_eV": {"+1": -0.92, "0": 1.6, "-1": 4.65}, "formation_energy_with_fermi_level_in_mid_gap_eV": 0.98, "growth_for_these_energies": {"favours_the_defect": "most", "chemical_potentials_from_elements_at_0_K_eV": {"Tl": 0.0}, "in_equilibrium_with": ["the phases into which the crystal would decompose, in its place", "elemental Tl"]}, "opposite_growth": {"chemical_potentials_from_elements_at_0_K_eV": {"Tl": -0.39}, "in_equilibrium_with": ["the phases into which the crystal would decompose, in its place", "I₂ gas at 1000 K and 1 bar", "solid TlI from the Materials Project"], "adds_to_formation_energy_eV": 0.39}, "unpaired_electrons": {"+1": 0, "0": 1, "-1": 0}, "capture_of_a_carrier": {"charge_before": 0, "captures": "hole", "zero_phonon_line_eV": 2.52, "relaxation_energy_eV": 0.89, "mean_phonon_energy_meV": null, "huang_rhys_factor": null, "classical_barrier_to_nonradiative_capture_eV": null, "emission_peak_if_radiative_eV": 1.64, "emission_width_at_300_K_eV": 0.5}}, "ground_state": {"method": "r²SCAN+rVV10", "program": "our DFT code", "energy_above_hull_meV_per_atom": 13, "magnetic_order": "none"}, "notes_on_the_results": {"notes": ["Aligned by the mean electrostatic potential, HSE06's valence-band top lies 0.22 eV below r²SCAN+rVV10's, and its conduction-band bottom 0.19 eV above r²SCAN+rVV10's, whose gap is 3.40 eV with the supercell's settings. These values leave out spin–orbit coupling, which narrows the ground state's gap by 0.44 eV. Unless it is said below, a deep level stays put while those edges move, so its depth changes by that edge's shift.", "At a charge of +1, it has 4 I at 3.20 to 3.35 Å, 2 Tl at 3.32 Å and 2 Rb at 3.64 Å. At a charge of 0, with one unpaired electron and 70% of the atoms' spin on two Tl, it has 1 Tl at 3.13 Å, 3 I at 3.29 Å and 3 Rb at 3.79 to 3.92 Å, and one Tl atom has moved 1.5 Å away from it. At a charge of −1, it has 2 Tl at 3.11 to 3.32 Å, 3 I at 3.35 to 3.39 Å and 2 Rb at 3.96 Å, and one Tl atom has moved 1.6 Å away from it.", "These energies put the crystal 13 meV per atom above its competing phases of other formulas, which is within the functional's error, so it is taken as level with them, which narrows the chemical potentials' range or fixes them.", "At a charge of 0 the defect can capture a hole from the valence-band top, which frees 2.52 eV. The atoms then rearrange, by 102.2 amu^½ Å in mass-weighted distance, and give 0.89 eV to phonons, so the emission peaks at 1.64 eV. Of that relaxation, 0.20 eV is the correction for the cell's size, mostly for the ions' polarisation beyond it. The motion and its forces are only those within the cell. An atom moves by 1.5 Å or more, so that distance is too long if a like site lies nearer. By the forces that set off that motion, the phonons' mean energy is 6 meV, and so the Huang–Rhys factor is 150. That makes the band 0.17 eV wide at half its height in the cold, and 0.50 eV at 300 K. The two states' parabolas cross 0.76 eV up, which is the classical barrier to capture without light. Any error in HSE06's gap passes into these energies. One pair of parabolas doesn't describe so long a move, so the phonons' energy, the Huang–Rhys factor and the barrier can't be trusted. The hole is taken from its band's edge, though by this method it first traps itself in this crystal, by 0.43 eV, which would lower the zero-phonon line by as much. In our tests in GaN, this method's emission peaks were 0.15 to 0.9 eV too low.", "At a charge of −1, besides the usual starting structures, one of the structures began with this Tl in the void that it takes at a charge of +1, and one in another void that was used for the positive charges. In r²SCAN+rVV10 the best structure at −1 came from such a starting structure. Each new best structure was then relaxed at the charges beside its own too, and gave nothing clearly lower there. At −1, r²SCAN+rVV10 relaxed more than one structure, and the first was kept unless another lay over 0.05 eV lower, both with and without the size correction.", "I₂ is taken as no richer than at 1000 K and 1 bar, and all else is at 0 K. With the Fermi level less than 0.92 eV above the valence-band top its energy is below zero, so it would form until it had pushed the Fermi level back."], "on_the_method": {"known_error": "This sort of defect wasn't checked systematically, but donors' levels deeper than 0.1 eV were 0.4 eV from measured ones on average, and anion vacancies' 0.6 eV; formation energies were 0.5 eV off for Schottky and Frenkel pairs, nearly all in halides, and a like calculation of neutral oxygen vacancies was 0.8 eV off."}}, "run_times": {"this_property": ["Our DFT code, r²SCAN single point, 2 runs (10 atoms): 10 s (20 k-points) and 22 s (108 k-points) on 4 vCPUs (Intel Xeon).", "Our DFT code, r²SCAN single point with band energies (10 atoms, 20 k-points, bands at 62 k-points): 12 s on 16 vCPUs (Intel Xeon).", "Our DFT code, r²SCAN single point with band energies, 2 runs (10 atoms): 16 s (54 k-points, bands at 4 k-points) and 44 s (20 k-points, bands at 44 k-points) on 4 vCPUs (Intel Xeon).", "Our DFT code, HSE06 single point with band energies (10 atoms, 16 k-points, bands at 4 k-points): 77 s on 16 vCPUs (AMD EPYC).", "Our DFT code, r²SCAN DFPT Γ-point phonons, permittivity and Born charges with their ground state (10 atoms, 20 k-points, further k-points of its own for the field's response): 71 s on 16 vCPUs (Intel Xeon).", "pydefect, finite-size charge corrections, 12 runs: 1 to 5 s each on 4 vCPUs, summing to 30 s.", "Its runs, timed or not, include those on the perfect crystal, and any on an element, but not those behind its hull of competing phases."]}}